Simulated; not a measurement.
{"formula": "Pd4AuSn", "space_group": "C2/m", "property": "Bader charges", "method": {"name": "r²SCAN, with Bader's analysis of the density", "program": "our DFT code", "known_error": "In our tests on over 100 crystals, our DFT code's and VASP's mean charges of an element differed by 0.01 e in the median, and by about 0.3 e at most, in perchlorates, where our DFT code's match a calculation with all the electrons."}, "notes": ["Sites are numbered by element in the order of the structure's list, and are given only where an element's atoms differ by 0.05 e or more.", "A Bader charge is not an oxidation state: in a salt it's usually smaller, and in an alloy it also counts how the atoms share the space.", "Our own script averages the atoms' charges, and gives any maximum of the density on a bond between two like atoms of a non-metal or metalloid to those atoms.", "Electrons between the atoms, as in an electride, count as an atom's unless the density has a maximum there.", "The values leave out spin–orbit coupling."], "structure": {"cell": {"a": 8.88, "b": 3.937, "c": 5.812, "beta": 108.26}, "sites": [["Pd", "4i", 0.3338, 0, 0.1699], ["Pd", "4i", 0.3358, 0, 0.6655], ["Au", "2a", 0, 0, 0], ["Sn", "2c", 0, 0, 0.5]], "relaxed_in": "r²SCAN", "starting_structure": "a calculated one from the Alexandria database"}, "values": {"mean_charges_e": {"Pd": -0.16, "Au": -0.28, "Sn": 0.92}, "charges_of_unlike_sites_e": {"Pd1": -0.13, "Pd2": -0.19}, "mean_basin_volumes_Å3": {"Pd": 15.8, "Au": 17.9, "Sn": 15.3}}, "ground_state": {"method": "r²SCAN", "program": "our DFT code", "energy_above_hull_meV_per_atom": 42, "magnetic_order": "none"}, "run_times": {"this_property": ["Our DFT code, r²SCAN single point with Bader charges (6 atoms, 972 k-points): 34 s on 4 vCPUs (AMD EPYC)."]}}